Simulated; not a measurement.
{"formula": "YCu2Sb2", "space_group": "Cmcm", "property": "electric field gradients and quadrupole couplings", "method": {"name": "r²SCAN", "program": "dft", "known_error": "In our tests on 74 crystals, 83 quadrupole couplings of various elements lay typically 10% from the measured ones, and within 25% four times in five, though small ones can be far off."}, "notes": ["The gradients are for atoms at rest. Vzz is the tensor's principal value of largest size. A coupling is the size of eQVzz/h, for the isotope's tabulated quadrupole moment Q (Stone, IAEA, INDC(NDS)-0833, 2021). A site's number counts its element's sites in the structure's order.", "Spin–orbit coupling is left out, which can move the gradients at and beside Sb. In our tests it moved some heavy elements' by next to nothing, and Bi's in Bi₂Se₃ by over half."], "caution": "Some of these results are doubtful; see the notes after them.", "values": {"sites": {"Y": {"Vzz_1e21_V_per_m2": -0.7, "asymmetry": 0.58}, "Cu1": {"Vzz_1e21_V_per_m2": -0.87, "asymmetry": 0.7, "Vzz_axis": "along c", "isotope": "63Cu", "quadrupole_coupling_size_MHz": 4.61, "highest_NQR_line_MHz": 2.49}, "Cu2": {"Vzz_1e21_V_per_m2": 0.9, "asymmetry": 0.39, "Vzz_axis": "along c", "isotope": "63Cu", "quadrupole_coupling_size_MHz": 4.8, "highest_NQR_line_MHz": 2.46}, "Sb1": {"Vzz_1e21_V_per_m2": 12.9, "asymmetry": 0.15, "isotope": "121Sb", "quadrupole_coupling_size_MHz": 169, "highest_NQR_line_MHz": 50.4}, "Sb2": {"Vzz_1e21_V_per_m2": -33.2, "asymmetry": 0.01, "isotope": "121Sb", "quadrupole_coupling_size_MHz": 436, "highest_NQR_line_MHz": 131}}}, "structure": {"cell": {"a": 4.296, "b": 22.381, "c": 4.281}, "sites": [["Y", "4c", 0, 0.1406, 0.25], ["Cu", "4c", 0, 0.5291, 0.25], ["Cu", "4c", 0, 0.9714, 0.25], ["Sb", "4c", 0, 0.4023, 0.25], ["Sb", "4c", 0, 0.7499, 0.25]], "relaxed_in": "r²SCAN", "starting_structure": "a calculated one from the Alexandria database"}, "ground_state": {"method": "r²SCAN", "program": "dft", "energy_above_hull_meV_per_atom": 35, "magnetic_order": "none"}, "notes_on_the_results": {"notes": ["At Cu1, a coarser mesh of k-points changes the gradient by 5%.", "By Löwdin's projections, Cu1's d orbitals hold 9.79 electrons, and dxy + dx²−y² − (dxz + dyz)/2 − dz² is +0.01, with z along the axis of Vzz; Cu2's d orbitals hold 9.80 electrons, and dxy + dx²−y² − (dxz + dyz)/2 − dz² is −0.01, with z along the axis of Vzz. These counts move charge from anions to cations, so they compare only between sites with like neighbours, and to about 0.03 electron. A positive imbalance makes Vzz more positive, but uneven p orbitals, which aren't counted, often outweigh it.", "At Y, Sb1 and Sb2, a coarser mesh of k-points may change the gradient by up to a quarter, or by 0.04 × 10²¹ V/m² where it is small."]}, "run_times": {"this_property": ["r²SCAN single point with electric field gradients, 2 runs (10 atoms): 15 s (880 k-points) and 35 s (1,920 k-points) on 16 vCPUs (AMD EPYC).", "r²SCAN single point (10 atoms, 480 k-points): 49 s on 4 vCPUs (AMD EPYC).", "Together these used 17 vCPU-minutes."]}}